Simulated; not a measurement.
{"formula": "Au2InGa2", "space_group": "P6_3/mmc", "property": "electron–phonon coupling and superconductivity", "method": {"name": "Harmonic phonons and their coupling to the electrons by linear response in PBEsol, with spin–orbit coupling, and then the isotropic Eliashberg equations, with an assumed μ* of 0.13, the conventional value (arXiv:cond-mat/9604124), which we take at the phonons' root mean square energy", "program": "dft", "known_error": "In our tests on 11 heavy superconductors it gave 0.4 to 3.4 times the measured transition temperatures, and typically 0.8 times."}, "notes": ["The mesh of phonons stands for a supercell 13 Å wide. The electrons' smearing of 0.4 eV, with which the phonons were calculated, can hide a weak charge-density wave. For the sums over the Fermi surface, the phonons and their coupling were interpolated onto a much denser mesh.", "Our own script gets the gap at 0 K, which is Δ and not 2Δ, from the isotropic transition by Mitrović's fit, the coherence length from that gap, and the penetration depth from λ and the plasma energy, as means over directions for a crystal without defects.", "It's in PBEsol since we don't run r²SCAN's linear response with spin–orbit coupling."], "caution": "Some of these results are doubtful; see the notes after them.", "structure": {"cell": {"a": 4.224, "c": 13.046}, "sites": [["Au", "4f", "1/3", "2/3", 0.138], ["In", "2b", 0, 0, 0.25], ["Ga", "4f", "1/3", "2/3", 0.5626]], "relaxed_in": "r²SCAN", "starting_structure": "a calculated one from the Materials Project"}, "values": {"electron_phonon_coupling_lambda": 0.46, "lambda_by_the_element_that_moves": {"Au": 0.22, "In": 0.09, "Ga": 0.15}, "three_lowest_branches_share_of_lambda_percent": 27, "most_strongly_coupled_share_of_the_zone_that_gives_half_of_lambda_percent": 45, "superconducting_temperature_K": 0.4, "superconducting_temperature_at_other_mu_star_K": {"0.10": 0.77, "0.16": 0.18}, "superconducting_temperature_anisotropic_K": 0.41, "superconducting_temperature_by_mcmillans_formula_K": 0.49, "superconducting_temperature_by_allen_and_dynes_formula_K": 0.5, "superconducting_gap_meV": 0.061, "london_penetration_depth_nm": 39, "coherence_length_nm": 2100, "sommerfeld_coefficient_with_phonon_enhancement_mJ_per_K2_per_mol_of_formula_units": 6.2, "states_of_both_spins_at_fermi_level_per_eV_per_atom": 0.36, "plasma_energy_eV": 6.1, "root_mean_square_fermi_speed_1e6_m_per_s": 0.89, "coupling_weighted_logarithmic_mean_phonon_energy_meV": 9.2, "coupling_weighted_root_mean_square_phonon_energy_meV": 12, "lambda_times_mean_square_phonon_energy_meV2": 72, "phonon_energy_below_which_half_of_lambda_lies_meV": 8.3, "highest_phonon_energy_meV": 23}, "ground_state": {"method": "r²SCAN", "program": "dft", "energy_above_hull_meV_per_atom": 0, "magnetic_order": "none"}, "notes_on_the_results": {"notes": ["The values aren't for the structure given, but for the one to which it relaxes again in PBEsol without spin–orbit coupling, where its volume is 1.3% smaller.", "The density of states is averaged over much less than 0.1 eV, and a mean over that range differs from it.", "The anisotropic transition temperature is from equations that let the gap vary over the Fermi surface, and follow the density of states away from the Fermi level. At a quarter of that temperature, the middle 90% of the states at the Fermi level have gaps of 0.057 to 0.068 meV, a spread of 18% of their mean. With a transition under 1 K, that spread is unsure, and isn't among the values.", "With an eighth of the points on the mesh for the Fermi surface, λ comes out within 1%, and the transition within 0.1 K. The full mesh's density of states is within 3% of the converged one. The phonons' own mesh wasn't refined. The phonons were calculated directly at none of the wavevectors that would double the primitive cell, so an instability there could be missed."]}, "run_times": {"this_property": ["PBEsol single point, 2 runs (10 atoms): 4 s (72 k-points) and 28 s (576 k-points) on 4 vCPUs (Intel Xeon).", "PBEsol relaxation, 2 runs (10 atoms): 9 s (243 k-points, 5 steps) and 18 s (576 k-points, 4 steps) on 4 vCPUs.", "PBEsol+SOC DFPT electron–phonon coupling with its ground state, Boltzmann resistivity and Eliashberg equations (10 atoms, 243 k-points, 9-point q-mesh, 4,608-point fine k- and q-mesh): 90 min on 60 vCPUs (AMD EPYC).", "Together these used 90 vCPU-hours."]}}